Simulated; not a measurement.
{"material": "A free film of polar orthorhombic (Pca2₁) ZrO2 with (010) faces, 6 layers of cations thick, at its crystal's own lattice, bare", "series": ["A free film of a compound in the phase polar orthorhombic (Pca2₁) with (010) faces, 6 layers of cations thick, at its crystal's own lattice, bare. What changes is the compound.", "A free film of ZrO2, about 1.5 nm thick, at its crystal's own lattice, bare. What changes is the phase and its face.", "A free film of ZrO2 with faces that come from the fluorite cube's {100}, 6 layers of cations thick, at its crystal's own lattice, bare. What changes is the phase and its face.", "A free film of polar orthorhombic (Pca2₁) ZrO2 with (010) faces, at its crystal's own lattice, bare. What changes is the thickness.", "A free film of polar orthorhombic (Pca2₁) ZrO2 with (010) faces, 6 layers of cations thick, bare. What changes is the strain.", "A free film of polar orthorhombic (Pca2₁) ZrO2 with (010) faces, 6 layers of cations thick, at its crystal's own lattice, with both faces ended alike. What changes is the ending.", "A free film of polar orthorhombic (Pca2₁) ZrO2 with (010) faces, 6 layers of cations thick, at its crystal's own lattice, bare. What changes is the cell, in which a larger one allows more reconstructions."], "method": "Plane-wave PAW DFT in VASP 6.6.1, with static nuclei and a 600 eV cutoff, on a neutral periodic film of Zr12O24 with 14 Å of vacuum and a dipole correction. It was cut from the crystal's r²SCAN+rVV10 structure (indexed on a cell of 5.273, 5.062 and 5.085 Å at 90.0°, 90.0° and 90.0°), with a face of 5.085 × 5.273 Å at 90.0°. Energies are on a 2×2 k-mesh that is shifted off Γ. Levels are on a 2×2 one with Γ, which can miss a band's edge, and so are HSE06's energies, as differences from r²SCAN+rVV10's. One-shot HSE06 is HSE06's energy and levels on r²SCAN+rVV10's orbitals, without self-consistency. There is no vibrational energy, substrate or electrode. The learned potential PET-MAD, with an electrostatic term of ours, relaxed 156 arrangements of a face on 1 cut between the layers of cations, with the inside held, and then 28 whole films. It also relaxed 49 starts made from the forms that like films take at another thickness or strain, in a smaller cell or in a like compound. With steps from PET-MAD, r²SCAN+rVV10 relaxed 5 structures, and this is the lowest that keeps the phase. The others ended +0.13, -0.91, -1.15 and -1.25 eV from it. No larger cell was searched, and no other phase unless this film or a like one fell into it. Every atom was free, with no symmetry. The other functionals' values are single points on that structure and on its crystal's. By our own marks, a film keeps its phase if at most a twentieth of its middle layers' bonds break, as few are new, and as vectors they lie within 0.35 Å of the crystal's on average. A bond that moves by over 1.2 Å counts as broken.", "known_errors": ["r²SCAN+rVV10's bare surface energies, as means over Wulff shapes, against 17 measured on oxides, nearly all by calorimetry on powders: 28% off on average (our mark is 25%), and 7 are too large in size; the changes between them are 79% off (mark 50%), and 37 of 49 go the right way. This missed our marks. The measurements disagree too: monoclinic ZrO2 has 3.45 J/m² by its heat of solution (Radha et al., 2009), and 1.93 by that of adsorbing water (Drazin and Castro, 2015).", "r²SCAN+rVV10's shifts of the outer atoms, against 18 from diffraction on TiO2, Al2O3, MgO and ZnO: 64% off on average (our mark is 40%), and 12 are too large in size; 16 of 18 have the right sign. This missed our marks.", "The crystals' ionisation energies in HSE06, one-shot or self-consistent, against 9 from photoemission on oxides and GaN: 7% off on average (our mark is 10%), and 3 are too large in size; the changes between them are 71% off (mark 50%), and 24 of 27 go the right way. This missed our marks.", "A search with twice the effort, from another seed, found a lower form, by over 0.02 J/m², in 0 of 40 bare films that keep their phase. The largest gain was 0.00 J/m², or 0% of their mean surface energy.", "The records give the forms so found, but a film with no such start may have missed as much.", "In PBEsol, Quantum ESPRESSO's energies for each area differ from VASP's by 1.1% on average, in 82 of our bare films.", "On average over the 319 of our bare ZrO2 films that had both, one-shot HSE06 differs from self-consistent HSE06 by 0.2% in the energy for each area, +0.05 eV (+0.6%) in the ionisation energy and +0.12 eV (+2.4%) in the gap."], "doubts": ["Some of these results are doubtful; see the notes after them."], "thickness_at_the_crystal's_density_nm": 1.52, "r²SCAN+rVV10_phase": "Of the 40 bonds that its middle has as cut, it has broken 0, and it has made 0 new. As vectors they lie 0.06 Å from the crystal's. The coordination there is 6.8. So it keeps its phase. It is only metastable, as another film that was found lies 1.25 eV a cell (104 meV per cation) lower in r²SCAN+rVV10, at the same lattice. Of the 44 bonds that that one's middle has as cut, it has broken 7, and it has made 3 new. As vectors they lie 0.80 Å from the crystal's. The coordination there is 6.5. So it has left its phase, as it was cut. Of the compound's crystals that we calculated, each turned and strained to fit, the nearest to its middle is monoclinic (P2₁/c), with the atoms a root-mean-square 0.10 Å off, and the next is non-polar orthorhombic (Pbcn), at 0.34 Å.", "energies": {"about": "The film's energy over that of its crystal, for the area of its two faces, so it's their mean.", "surface_energy_J_per_m2": {"r²SCAN+rVV10": 2.093, "r²SCAN": 1.862, "PBEsol": 1.709, "LDA": 1.929, "one-shot HSE06": 1.748, "HSE06": 1.745, "spread_as_percent_of_the_main_value": 18}, "the_compound's_usual_phase": "monoclinic (P2₁/c)", "the_film's_energy_over_that_phase's_crystal_meV_per_cation": {"r²SCAN+rVV10": 618.5, "r²SCAN": 569.4, "PBEsol": 529.0, "LDA": 578.2, "one-shot HSE06": 550.0, "HSE06": 549.5}, "its_own_crystal's_part_of_that_meV_per_cation": {"r²SCAN+rVV10": 34.8, "r²SCAN": 50.0, "PBEsol": 52.3, "LDA": 40.1, "one-shot HSE06": 62.4, "HSE06": 62.7}}, "r²SCAN+rVV10_stress": {"about": "The film's stress beyond its crystal's, as the mean of its two faces. It's positive where a face would shrink, and x is along the cell's first axis.", "surface_stress_N_per_m": {"xx": -2.15, "yy": 1.1, "xy": 0.01}}, "r²SCAN+rVV10_polarisation": {"cations'_mean_shift_against_the_anions_along_x_y_and_the_normal_A": {"in_the_crystal": [-0.289, 0.0, 0.0], "in_the_film's_middle": [-0.303, 0.0, 0.0]}, "about_that_shift": "The film's is the crystal's, plus the mean change in each middle cation's offset from the centre of the 8 anions that are its nearest in the unstrained crystal.", "that_shift_in_the_middle_along_the_crystal's_as_percent_of_it": 105}, "levels_eV": {"the_top's_vacuum_over_the_bottom's": {"r²SCAN+rVV10": 0.0, "r²SCAN": 0.0, "PBEsol": 0.0, "LDA": 0.0, "HSE06": 0.0}, "about_the_edges": "Against the vacuum beside each face. The film's own edges are its last filled and first empty levels, wherever in the film they lie. The crystal's edges are those of the bulk, placed by the mean potential at the middle layers' cations, so they leave out surface states and confinement.", "the_film's_own_edges": {"r²SCAN+rVV10": {"top": {"ionisation_energy": 7.38, "electron_affinity": 3.26}, "bottom": {"ionisation_energy": 7.38, "electron_affinity": 3.26}, "gap": 4.12}, "one-shot HSE06": {"top": {"ionisation_energy": 8.13, "electron_affinity": 2.86}, "bottom": {"ionisation_energy": 8.12, "electron_affinity": 2.85}, "gap": 5.27}, "HSE06": {"top": {"ionisation_energy": 8.1, "electron_affinity": 2.93}, "bottom": {"ionisation_energy": 8.1, "electron_affinity": 2.93}, "gap": 5.17}}, "the_crystal's_edges": {"r²SCAN+rVV10": {"top": {"ionisation_energy": 7.66, "electron_affinity": 3.27}, "bottom": {"ionisation_energy": 7.65, "electron_affinity": 3.27}, "gap": 4.38}, "one-shot HSE06": {"top": {"ionisation_energy": 8.41, "electron_affinity": 2.79}, "bottom": {"ionisation_energy": 8.4, "electron_affinity": 2.79}, "gap": 5.61}, "HSE06": {"top": {"ionisation_energy": 8.42, "electron_affinity": 2.91}, "bottom": {"ionisation_energy": 8.41, "electron_affinity": 2.9}, "gap": 5.51}}}, "r²SCAN+rVV10_structure": {"about": "Coordinations are Hoppe's effective ones, with their weighted bond lengths. An anion's charge is Bader's, with its hydrogens'. A face's anions are those down to 1.2 Å under its outer layer of cations.", "space_group_within_0.05_A": "Pca2_1", "its_cut_leaves_two_like_faces": true, "the_crystal": {"coordination": 6.8, "bond_A": 2.148, "bader_charge_e": 2.68, "anions": ["4 O on 3 cations at 2.12 Å, -1.33 e", "4 O on 4 cations at 2.19 Å, -1.35 e"]}, "layers_of_cations_from_the_top": {"coordination": [5.4, 6.8, 6.8, 6.8, 6.8, 5.4], "bond_A": [2.088, 2.146, 2.154, 2.154, 2.146, 2.088], "bader_charge_e": [2.58, 2.67, 2.68, 2.68, 2.67, 2.58]}, "spacings_between_them_A": [2.276, 2.713, 2.34, 2.713, 2.276], "their_changes_from_the_crystal's_percent": [-3.5, 0.4, -0.8, 0.4, -3.5], "each_face's_anions_and_any_foreign_ones_inside": {"top": ["2 O on 2 cations at 1.99 Å, -1.23 e", "2 O on 4 cations at 2.23 Å, -1.38 e"], "bottom": ["2 O on 2 cations at 1.99 Å, -1.23 e", "2 O on 4 cations at 2.23 Å, -1.37 e"]}, "cell_A": [[5.085, 0.0, 0.0], [0.0, 5.273, 0.0], [0.0, 0.0, 28.3]], "fractional_positions": {"O": "0.8943 0.6555 0.7527; 0.3942 0.8436 0.7527; 0.9782 0.2289 0.6882; 0.4782 0.2701 0.6882; 0.4898 0.7474 0.6670; 0.9898 0.7514 0.6670; 0.6072 0.1273 0.6031; 0.1071 0.3714 0.6031; 0.1135 0.8739 0.5752; 0.6135 0.6248 0.5751; 0.4900 0.2625 0.5075; 0.9900 0.2362 0.5075; 0.9900 0.7362 0.4924; 0.4900 0.7625 0.4924; 0.6135 0.1248 0.4248; 0.1135 0.3738 0.4248; 0.1071 0.8714 0.3969; 0.6071 0.6272 0.3969; 0.9897 0.2513 0.3330; 0.4897 0.2473 0.3330; 0.4780 0.7699 0.3118; 0.9780 0.7287 0.3118; 0.3939 0.3436 0.2473; 0.8940 0.1552 0.2473", "Zr": "0.2208 0.5646 0.7176; 0.7209 0.9344 0.7176; 0.2337 0.0427 0.6372; 0.7337 0.4562 0.6372; 0.7405 0.9642 0.5413; 0.2405 0.5346 0.5413; 0.2405 0.0345 0.4586; 0.7405 0.4642 0.4586; 0.7336 0.9561 0.3628; 0.2336 0.5426 0.3628; 0.7207 0.4342 0.2824; 0.2207 0.0644 0.2824"}}, "notes_on_the_results": {"doubts": ["Any faces with which it leaves its phase are passed over, so its faces needn't be those that it has at other thicknesses.", "No barrier towards the lower film was calculated, so this one may only rest on a shoulder on the way there."]}, "run_times": ["a crystal's r²SCAN+rVV10 relaxation in VASP, with steps from PET-MAD, 10 runs (12 to 24 atoms): 274 to 1,537 s each on 16 vCPUs (AMD EPYC, Intel Xeon).", "a search of the faces with the learned potential PET-MAD, 2 runs (36 atoms): 195 to 364 s each on 16 vCPUs (AMD EPYC).", "a film's r²SCAN+rVV10 relaxation in VASP, with steps from PET-MAD, 5 runs (36 atoms): 322 to 1,279 s each on 16 vCPUs (AMD EPYC).", "relaxations with the learned potential PET-MAD, 7 runs (36 atoms): 21 to 85 s each on 8 vCPUs (AMD EPYC, Intel Xeon).", "a film's single points in VASP, in r²SCAN+rVV10, r²SCAN, PBEsol and the LDA, with Bader's charges by critic2 (36 atoms): 562 s on 16 vCPUs (AMD EPYC).", "a film's one-shot HSE06 single point in VASP, after one in r²SCAN+rVV10 (36 atoms): 342 s on 16 vCPUs (Intel Xeon).", "a film's HSE06 single point in VASP, after one in r²SCAN+rVV10 (36 atoms): 1,712 s on 32 vCPUs (AMD EPYC).", "a crystal's single points in VASP, in r²SCAN+rVV10, r²SCAN, PBEsol and the LDA, with Bader's charges by critic2 (12 atoms): 230 s on 8 vCPUs (AMD EPYC).", "a crystal's one-shot HSE06 single point in VASP, after one in r²SCAN+rVV10, 3 runs (12 atoms): 86 to 197 s each on 8 vCPUs (AMD EPYC).", "a crystal's HSE06 single point in VASP, after one in r²SCAN+rVV10 (12 atoms): 710 s on 16 vCPUs (Intel Xeon).", "a crystal's single points in VASP, in r²SCAN+rVV10, r²SCAN, PBEsol and the LDA, with Bader's charges by critic2, 2 runs (12 atoms): 179 to 240 s each on 16 vCPUs (AMD EPYC).", "a crystal's HSE06 single point in VASP, after one in r²SCAN+rVV10, 2 runs (12 atoms): 1,148 to 1,197 s each on 32 vCPUs (AMD EPYC).", "a crystal's r²SCAN+rVV10 relaxation in VASP, with steps from PET-MAD, 2 runs (12 atoms): 330 to 446 s each on 8 vCPUs (Intel Xeon)."]}